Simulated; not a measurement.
{"material": "amorphous Al₀.₉Nb₀.₁O₁.₆ on monolayer MoS₂", "family": "amorphous insulators on monolayer channels", "design": {"channel": "MoS2", "host": "Al", "guest": "Nb", "share": 0.1, "nitrogen": 0}, "what": "one periodic stack of amorphous Al₀.₉Nb₀.₁O₁.₆ and monolayer MoS₂, with two interfaces", "formula": "Al45Mo12Nb5H8O84S24", "method": "A stack is periodic, with one perfect trigonal prismatic sheet of 12 formula units between the two faces of a film of the insulator. The film was melted and quenched alone by the learned potential PET-MAD, with every mass set to 25 u, and four hydrogens on each face, which extra anions balance (two H₂O in an oxide). Restraints kept it within 21 Å, the anions apart, and each hydrogen on an anion near its face. That potential, with D3's dispersion, laid the sheet on the film and set the stack's height. Then r²SCAN+rVV10 relaxed its atoms for up to about eight steps at Γ, and r²SCAN at one other k-point lined up the sheet and the film's middle by the potentials at their atoms. The insulator's edges are medians over 6 cells of the glass alone, which PET-MAD quenched and r²SCAN relaxed. They are from PBE0 with 1/ε∞ of exact exchange, in one snapshot of PET-MAD's zero-point and 300 K vibrations. The sheet is cut from the 2H crystal, as r²SCAN+rVV10 relaxes that. Its edges are the free sheet's in HSE06, each moved as spin–orbit coupling moves r²SCAN's. The code is our DFT code, but for the crystal, the spin–orbit shifts and the glass's ε∞, which are VASP's.", "check_against_measurements": {"summary": "This method failed its check, against 20 barriers for holes by photoemission on MoS₂ and WS₂ of one or more layers. A change of insulator was 1.31 eV off (root mean square), where 0.5 was allowed and predicting no change gives 1.28. The values were 1.0 eV off, and the worst, one each of TiO₂ and ZnO, 2.5 eV. Three changes of channel on silica were 0.95 eV off, against 0.57. Six conduction edges by internal photoemission were from 0.4 eV too low to 1.4 eV too high. These figures are from before hydrogen was tethered to the anions in the melt. The channel's gap, which the barrier for electrons subtracts, is unchecked, as are the density, the permittivity and the bonds.", "properties": {}}, "caveats": ["The barriers rest on the dipoles of the film's faces, which the potential and the assumed amount of hydrogen set, and the standard errors leave that out. The potential feels no long-range field, and nothing keeps a film unpolarised. So a stack's barriers are for the film's middle, between faces whose own can differ by 2 eV. An insulator that is grown on a sheet may meet it quite differently, and its screening of the sheet's gap isn't included.", "A stack has a gap if r²SCAN gives it over 0.3 eV at its one k-point. The others are averaged in, and the mean is unsound if they are the majority.", "By our own rule, a cell is partly crystallised if its cations' strongest Bragg peak is over half a perfect crystal's. Glassy ones have 0.15 to 0.4 of it, and some lie between.", "The hybrid's gaps of these glasses can miss those of real films by about 2 eV either way. Silica's is 9.9 eV against a measured 8.9 (Afanas'ev and Stesmans, 2000).", "The quick quench leaves defects in some films, such as molecules of water, or silicon with under four anions."], "against_photoemission": "This very pair wasn't compared. In the check's Al₂O₃ on monolayer MoS₂, the insulator's conduction edge over the channel's valence edge is 0.31 eV above one group's measured value, and the barrier for holes is 0.61 eV below one group's measured value. In the check's Al₂O₃ on multilayer MoS₂, the barrier for holes is within 0.1 eV of the median of 2 series of measurements (whose values span 0.0 eV). This design may miss by another amount.", "this_stack": {"electron_barrier_ev": 1.623, "hole_barrier_ev": 3.211, "r2scan_gap_at_one_k_point_ev": 2.077}, "mean_of_all_stacks": {"electron_barrier_ev": 1.982, "hole_barrier_ev": 2.853, "percent_with_a_gap": 100.0}, "partly_crystallised": false, "strongest_bragg_peak_of_the_cations": 0.188, "closest_pair_across_without_hydrogen": {"atoms": "S–O", "angstrom": 2.88}, "hydrogens_on_no_anion": 0, "oxygens_with_two_or_more_hydrogens": 2, "quench_ps": 13.8, "structure_from_learned_potential": {"lattice_angstrom": [[11.0, 0.0, 0.0], [-5.5, 9.526, 0.0], [0.0, 0.0, 23.62]], "sites_fractional": [["Mo", 0.1558, 0.6924, 0.0614], ["S", 0.823, 0.3578, 0.9962], ["S", 0.8249, 0.359, 0.1281], ["Mo", 0.3237, 0.0251, 0.0621], ["S", 0.9892, 0.6917, 0.9953], ["S", 0.99, 0.6947, 0.1267], ["Mo", 0.1569, 0.1909, 0.0619], ["S", 0.822, 0.8584, 0.9957], ["S", 0.8246, 0.8596, 0.1278], ["Mo", 0.3241, 0.525, 0.0617], ["S", 0.9899, 0.1903, 0.9961], ["S", 0.9904, 0.1918, 0.1278], ["Mo", 0.4907, 0.8589, 0.0623], ["S", 0.1569, 0.5248, 0.9958], ["S", 0.1567, 0.526, 0.1262], ["Mo", 0.4903, 0.3575, 0.0629], ["S", 0.158, 0.0255, 0.9957], ["S", 0.1555, 0.024, 0.1275], ["Mo", 0.6575, 0.6939, 0.0627], ["S", 0.3248, 0.3578, 0.9963], ["S", 0.3232, 0.3587, 0.1279], ["Mo", 0.8231, 0.0244, 0.0619], ["S", 0.4912, 0.6926, 0.9963], ["S", 0.4893, 0.6913, 0.128], ["Mo", 0.6577, 0.1915, 0.0624], ["S", 0.3239, 0.8588, 0.9968], ["S", 0.322, 0.8577, 0.128], ["Mo", 0.8248, 0.5255, 0.0624], ["S", 0.4915, 0.192, 0.9965], ["S", 0.4912, 0.1915, 0.1283], ["Mo", 0.9892, 0.859, 0.0609], ["S", 0.6571, 0.5267, 0.9988], ["S", 0.658, 0.5262, 0.1284], ["Mo", 0.9897, 0.3574, 0.0617], ["S", 0.6569, 0.0255, 0.9963], ["S", 0.6578, 0.0256, 0.1281], ["O", 0.1516, 0.8228, 0.3968], ["O", 0.5773, 0.2425, 0.7313], ["Al", 0.5617, 0.5537, 0.5002], ["O", 0.5629, 0.4679, 0.6996], ["Al", 0.7229, 0.6236, 0.598], ["O", 0.3009, 0.99, 0.777], ["O", 0.1199, 0.953, 0.5163], ["O", 0.0665, 0.201, 0.6246], ["O", 0.3337, 0.1983, 0.4674], ["Al", 0.6989, 0.6023, 0.8263], ["O", 0.4074, 0.6253, 0.3551], ["O", 0.08, 0.6048, 0.7333], ["O", 0.5879, 0.4358, 0.5881], ["Al", 0.6644, 0.1578, 0.6917], ["Al", 0.521, 0.0067, 0.4951], ["O", 0.0522, 0.3815, 0.3713], ["Al", 0.8819, 0.1085, 0.6165], ["O", 0.7866, 0.7133, 0.6635], ["O", 0.8195, 0.0923, 0.5467], ["Al", 0.2523, 0.303, 0.4738], ["Al", 0.9751, 0.4613, 0.4152], ["Al", 0.6338, 0.992, 0.371], ["O", 0.0542, 0.7233, 0.6397], ["O", 0.2706, 0.0807, 0.3514], ["O", 0.2536, 0.5064, 0.732], ["O", 0.5298, 0.1752, 0.5118], ["O", 0.5741, 0.1609, 0.6207], ["Al", 0.1871, 0.5876, 0.792], ["Al", 0.3081, 0.0779, 0.5265], ["Al", 0.6916, 0.4315, 0.7229], ["Al", 0.4381, 0.7987, 0.7084], ["O", 0.5458, 0.9733, 0.6845], ["O", 0.7455, 0.1422, 0.3298], ["O", 0.9234, 0.051, 0.8242], ["Al", 0.9843, 0.6602, 0.7749], ["O", 0.9073, 0.1193, 0.3968], ["Al", 0.703, 0.8125, 0.6833], ["Nb", 0.3822, 0.1712, 0.7554], ["O", 0.6588, 0.0483, 0.4472], ["Nb", 0.4493, 0.2449, 0.3175], ["O", 0.1638, 0.5918, 0.4347], ["O", 0.4646, 0.2022, 0.8433], ["O", 0.4121, 0.0452, 0.2644], ["Al", 0.4654, 0.5111, 0.3788], ["O", 0.3018, 0.6167, 0.8563], ["O", 0.2074, 0.4426, 0.2423], ["Al", 0.996, 0.8088, 0.3643], ["O", 0.4591, 0.8314, 0.2541], ["Al", 0.2268, 0.5237, 0.3804], ["O", 0.6389, 0.4653, 0.8739], ["O", 0.0711, 0.1707, 0.4863], ["O", 0.5541, 0.6037, 0.7947], ["O", 0.0523, 0.9419, 0.6252], ["O", 0.1062, 0.7006, 0.5284], ["O", 0.1069, 0.6996, 0.8288], ["Al", 0.451, 0.9559, 0.6159], ["O", 0.2723, 0.1361, 0.6917], ["O", 0.0803, 0.1824, 0.3021], ["Nb", 0.9445, 0.2241, 0.7862], ["O", 0.9113, 0.567, 0.4515], ["O", 0.7664, 0.9094, 0.7424], ["Al", 0.1485, 0.6457, 0.6645], ["O", 0.288, 0.1862, 0.2554], ["Al", 0.9727, 0.8063, 0.6754], ["Al", 0.1408, 0.0564, 0.2992], ["O", 0.8098, 0.7832, 0.8377], ["O", 0.3035, 0.197, 0.5792], ["O", 0.7946, 0.5506, 0.7784], ["O", 0.6216, 0.3089, 0.2836], ["Al", 0.9495, 0.2206, 0.331], ["O", 0.3247, 0.4099, 0.6502], ["Al", 0.2208, 0.8846, 0.8414], ["O", 0.1162, 0.9542, 0.8585], ["O", 0.6036, 0.877, 0.8521], ["O", 0.7751, 0.189, 0.7576], ["O", 0.9953, 0.8236, 0.7502], ["O", 0.8736, 0.6823, 0.5579], ["Al", 0.001, 0.9818, 0.478], ["Al", 0.6961, 0.8854, 0.5505], ["Al", 0.2424, 0.3216, 0.2691], ["O", 0.352, 0.3238, 0.7762], ["Al", 0.772, 0.3083, 0.309], ["Al", 0.4016, 0.3797, 0.5921], ["O", 0.0367, 0.5983, 0.226], ["O", 0.3488, 0.9266, 0.4651], ["Al", 0.7591, 0.8004, 0.4107], ["Al", 0.5129, 0.2724, 0.4456], ["O", 0.1983, 0.6241, 0.3199], ["Al", 0.3818, 0.7476, 0.3168], ["O", 0.3692, 0.911, 0.8761], ["O", 0.5525, 0.4006, 0.3838], ["O", 0.0794, 0.4691, 0.6373], ["O", 0.498, 0.1552, 0.3896], ["Al", 0.0946, 0.5024, 0.2646], ["O", 0.4411, 0.9034, 0.3593], ["O", 0.6276, 0.6868, 0.5557], ["Al", 0.1714, 0.1207, 0.6322], ["O", 0.0327, 0.8798, 0.2971], ["Al", 0.7404, 0.8954, 0.8148], ["O", 0.8193, 0.4166, 0.3703], ["Al", 0.9205, 0.5711, 0.5248], ["O", 0.8262, 0.213, 0.6499], ["Al", 0.8941, 0.3892, 0.6302], ["Al", 0.7503, 0.5122, 0.4087], ["O", 0.3058, 0.9547, 0.579], ["Al", 0.104, 0.834, 0.5752], ["O", 0.2964, 0.4156, 0.416], ["O", 0.5913, 0.6349, 0.4343], ["Al", 0.6327, 0.2982, 0.5703], ["Al", 0.9809, 0.9184, 0.8158], ["O", 0.6397, 0.4417, 0.4789], ["O", 0.0438, 0.404, 0.8146], ["O", 0.8117, 0.6766, 0.3757], ["Al", 0.1823, 0.7507, 0.4596], ["O", 0.5404, 0.9168, 0.5541], ["O", 0.6816, 0.8668, 0.3674], ["O", 0.0521, 0.2441, 0.7258], ["O", 0.522, 0.7008, 0.6919], ["O", 0.9618, 0.9125, 0.4109], ["O", 0.9317, 0.3411, 0.2774], ["O", 0.3237, 0.7722, 0.651], ["O", 0.3991, 0.3963, 0.3131], ["Nb", 0.4323, 0.5027, 0.7367], ["O", 0.383, 0.436, 0.5229], ["O", 0.7623, 0.9241, 0.6232], ["Nb", 0.8706, 0.1521, 0.4678], ["O", 0.9197, 0.3343, 0.4712], ["Al", 0.4273, 0.8059, 0.846], ["O", 0.3608, 0.7613, 0.7744], ["Al", 0.3353, 0.9756, 0.3875], ["O", 0.8062, 0.4425, 0.6731], ["O", 0.8069, 0.9007, 0.4873], ["O", 0.8244, 0.4053, 0.5634], ["Al", 0.154, 0.3713, 0.672], ["H", 0.4497, 0.9805, 0.2581], ["H", 0.0599, 0.6894, 0.2401], ["H", 0.4633, 0.7845, 0.2206], ["H", 0.3748, 0.0547, 0.2287], ["H", 0.6094, 0.4757, 0.9111], ["H", 0.2581, 0.5712, 0.8913], ["H", 0.4649, 0.1237, 0.8627], ["H", 0.5331, 0.2958, 0.8592]]}, "structure_after_r2scan": {"lattice_angstrom": [[11.0, 0.0, 0.0], [-5.5, 9.526, 0.0], [0.0, 0.0, 23.62]], "sites_fractional": [["Mo", 0.1428, 0.7212, 0.0629], ["S", 0.8104, 0.3882, 0.9968], ["S", 0.8111, 0.3881, 0.1293], ["Mo", 0.3095, 0.0546, 0.0634], ["S", 0.9765, 0.7208, 0.9962], ["S", 0.9769, 0.7226, 0.1288], ["Mo", 0.1434, 0.221, 0.0627], ["S", 0.8099, 0.8886, 0.9961], ["S", 0.8105, 0.8886, 0.1288], ["Mo", 0.3103, 0.5539, 0.0621], ["S", 0.9768, 0.2211, 0.9964], ["S", 0.9767, 0.2211, 0.1289], ["Mo", 0.4761, 0.8886, 0.0628], ["S", 0.1435, 0.5547, 0.9962], ["S", 0.1449, 0.5545, 0.1277], ["Mo", 0.4768, 0.3875, 0.0631], ["S", 0.1438, 0.0548, 0.9965], ["S", 0.1415, 0.0535, 0.1289], ["Mo", 0.644, 0.7227, 0.0627], ["S", 0.3106, 0.387, 0.9963], ["S", 0.3105, 0.3875, 0.1286], ["Mo", 0.8099, 0.0547, 0.0625], ["S", 0.4768, 0.7225, 0.9963], ["S", 0.4763, 0.7207, 0.1281], ["Mo", 0.6441, 0.2215, 0.063], ["S", 0.3087, 0.8885, 0.9976], ["S", 0.3091, 0.8874, 0.1295], ["Mo", 0.8112, 0.5549, 0.0633], ["S", 0.4767, 0.2206, 0.997], ["S", 0.4775, 0.2215, 0.1293], ["Mo", 0.9762, 0.8878, 0.0622], ["S", 0.644, 0.5557, 0.9983], ["S", 0.6439, 0.5554, 0.1292], ["Mo", 0.977, 0.3877, 0.0627], ["S", 0.6428, 0.0549, 0.9965], ["S", 0.6436, 0.0546, 0.1291], ["O", 0.1541, 0.819, 0.3966], ["O", 0.5809, 0.2313, 0.7305], ["Al", 0.5631, 0.5476, 0.4991], ["O", 0.5672, 0.4567, 0.7004], ["Al", 0.7262, 0.6149, 0.597], ["O", 0.3103, 0.9796, 0.7765], ["O", 0.1228, 0.9448, 0.5162], ["O", 0.0715, 0.1913, 0.6247], ["O", 0.3364, 0.1914, 0.4672], ["Al", 0.7052, 0.592, 0.8272], ["O", 0.4079, 0.6213, 0.3549], ["O", 0.0853, 0.5944, 0.7331], ["O", 0.5918, 0.4267, 0.588], ["Al", 0.6696, 0.148, 0.6911], ["Al", 0.5243, 0.0006, 0.4949], ["O", 0.0537, 0.3776, 0.3704], ["Al", 0.8874, 0.0993, 0.6159], ["O", 0.7902, 0.7027, 0.6628], ["O", 0.8244, 0.0842, 0.5462], ["Al", 0.2544, 0.2957, 0.4733], ["Al", 0.9765, 0.4558, 0.4145], ["Al", 0.6352, 0.9865, 0.3703], ["O", 0.058, 0.7128, 0.6392], ["O", 0.2727, 0.0785, 0.3512], ["O", 0.2583, 0.4951, 0.7322], ["O", 0.5339, 0.1695, 0.5115], ["O", 0.5783, 0.151, 0.6204], ["Al", 0.1919, 0.576, 0.7918], ["Al", 0.3117, 0.0694, 0.5259], ["Al", 0.6963, 0.4207, 0.7231], ["Al", 0.4432, 0.7892, 0.7081], ["O", 0.5513, 0.9633, 0.684], ["O", 0.7459, 0.1369, 0.3293], ["O", 0.929, 0.0405, 0.824], ["Al", 0.9887, 0.6483, 0.7751], ["O", 0.9108, 0.1161, 0.3958], ["Al", 0.7076, 0.8024, 0.6828], ["Nb", 0.3877, 0.1613, 0.7561], ["O", 0.6615, 0.043, 0.4466], ["Nb", 0.4508, 0.2424, 0.3168], ["O", 0.1654, 0.5866, 0.4344], ["O", 0.4727, 0.1922, 0.8432], ["O", 0.4138, 0.0417, 0.265], ["Al", 0.466, 0.5068, 0.378], ["O", 0.3074, 0.6041, 0.8556], ["O", 0.2064, 0.4415, 0.2426], ["Al", 0.9985, 0.8048, 0.3637], ["O", 0.4634, 0.8301, 0.2549], ["Al", 0.2279, 0.519, 0.3799], ["O", 0.645, 0.4571, 0.8761], ["O", 0.0732, 0.163, 0.4857], ["O", 0.5604, 0.5936, 0.7953], ["O", 0.0571, 0.9323, 0.6255], ["O", 0.1096, 0.6929, 0.5279], ["O", 0.1119, 0.6892, 0.8287], ["Al", 0.4548, 0.9467, 0.6157], ["O", 0.2783, 0.1277, 0.6921], ["O", 0.0819, 0.1796, 0.301], ["Nb", 0.948, 0.2135, 0.7863], ["O", 0.9132, 0.5609, 0.4512], ["O", 0.7734, 0.897, 0.7423], ["Al", 0.1528, 0.636, 0.6643], ["O", 0.2907, 0.185, 0.2554], ["Al", 0.9763, 0.7954, 0.6751], ["Al", 0.1427, 0.0541, 0.2988], ["O", 0.8179, 0.7732, 0.8378], ["O", 0.3079, 0.1876, 0.5793], ["O", 0.799, 0.5384, 0.779], ["O", 0.6227, 0.306, 0.283], ["Al", 0.9508, 0.2172, 0.3298], ["O", 0.3296, 0.4002, 0.6505], ["Al", 0.2278, 0.8743, 0.8408], ["O", 0.1263, 0.9478, 0.8569], ["O", 0.6096, 0.8654, 0.8513], ["O", 0.7795, 0.1781, 0.7568], ["O", 0.0005, 0.8117, 0.7499], ["O", 0.8772, 0.6745, 0.5573], ["Al", 0.0036, 0.974, 0.478], ["Al", 0.6997, 0.8778, 0.5501], ["Al", 0.244, 0.3206, 0.2681], ["O", 0.3576, 0.3145, 0.777], ["Al", 0.7719, 0.3027, 0.308], ["Al", 0.4053, 0.3704, 0.5917], ["O", 0.0231, 0.5921, 0.2297], ["O", 0.3514, 0.9233, 0.4651], ["Al", 0.7613, 0.7955, 0.4103], ["Al", 0.5155, 0.2669, 0.4451], ["O", 0.1987, 0.6211, 0.3197], ["Al", 0.3817, 0.7431, 0.3165], ["O", 0.3745, 0.8978, 0.8757], ["O", 0.5513, 0.3942, 0.383], ["O", 0.0847, 0.4596, 0.6373], ["O", 0.5003, 0.1513, 0.3886], ["Al", 0.0921, 0.5006, 0.2644], ["O", 0.4426, 0.8986, 0.3596], ["O", 0.6307, 0.6786, 0.5552], ["Al", 0.1768, 0.1112, 0.6327], ["O", 0.0362, 0.8771, 0.2969], ["Al", 0.747, 0.884, 0.8146], ["O", 0.8183, 0.4087, 0.3704], ["Al", 0.924, 0.5633, 0.5245], ["O", 0.8309, 0.2032, 0.6491], ["Al", 0.8995, 0.3797, 0.6299], ["Al", 0.7524, 0.5072, 0.4083], ["O", 0.3098, 0.9462, 0.5788], ["Al", 0.1087, 0.8259, 0.5751], ["O", 0.2977, 0.4102, 0.4159], ["O", 0.5921, 0.6298, 0.4335], ["Al", 0.6363, 0.2892, 0.5709], ["Al", 0.9879, 0.9092, 0.8158], ["O", 0.6418, 0.4369, 0.4775], ["O", 0.0468, 0.3936, 0.8142], ["O", 0.8143, 0.6718, 0.3757], ["Al", 0.1847, 0.7459, 0.459], ["O", 0.5441, 0.909, 0.5531], ["O", 0.6845, 0.8627, 0.3674], ["O", 0.0558, 0.2344, 0.7258], ["O", 0.5267, 0.6909, 0.6918], ["O", 0.9648, 0.9085, 0.4103], ["O", 0.9315, 0.3361, 0.2768], ["O", 0.328, 0.7624, 0.651], ["O", 0.4011, 0.3947, 0.3122], ["Nb", 0.438, 0.493, 0.7374], ["O", 0.3858, 0.4277, 0.5228], ["O", 0.7667, 0.9149, 0.6227], ["Nb", 0.8732, 0.1458, 0.4669], ["O", 0.9218, 0.3276, 0.4704], ["Al", 0.4332, 0.7935, 0.846], ["O", 0.3663, 0.7503, 0.7742], ["Al", 0.3372, 0.9722, 0.3869], ["O", 0.8107, 0.4301, 0.6737], ["O", 0.8089, 0.8924, 0.4867], ["O", 0.8284, 0.3974, 0.5635], ["Al", 0.159, 0.3615, 0.6723], ["H", 0.4532, 0.9782, 0.2592], ["H", 0.0502, 0.6864, 0.241], ["H", 0.4722, 0.7858, 0.2214], ["H", 0.3776, 0.0499, 0.2288], ["H", 0.617, 0.4723, 0.9129], ["H", 0.2646, 0.5574, 0.8906], ["H", 0.4719, 0.1132, 0.8628], ["H", 0.5364, 0.2848, 0.861]]}, "definitions": "The barrier for holes is the channel's valence edge less the insulator's, and that for electrons is the insulator's conduction edge less the channel's. By our own rule, the glass's valence edge passes over one filled level for every 20 anions, which in oxides usually puts it 0.2 to 0.7 eV under the highest, and with nitrogen can put it further. Its conduction edge passes over up to as many empty levels that are spread over fewer than ten atoms.", "run_times": ["r²SCAN and HSE06 on the channel in our DFT code, 2 runs (3 to 12 atoms): 8 to 30 s each on 16 vCPUs (AMD EPYC, Intel Xeon).", "melt, quench and vibrations of the glass with PET-MAD, 6 runs (120 atoms): 2,654 to 5,078 s each on 4 vCPUs (AMD EPYC).", "r²SCAN relaxation of the glass in our DFT code, 6 runs (120 atoms): 116 to 517 s each on 16 vCPUs (AMD EPYC, Intel Xeon).", "levels of the glass in our DFT code, once with HSE06 and twice with dielectric-dependent PBE0, 6 runs (120 atoms): 138 to 268 s each on 16 vCPUs (AMD EPYC).", "melt and quench of the film with PET-MAD, 16 runs (142 atoms): 1,192 to 1,710 s each on 4 vCPUs (Intel Xeon).", "relaxation of the sheet on the film with PET-MAD and D3, 16 runs (178 atoms): 500 to 867 s each on 4 vCPUs (AMD EPYC).", "r²SCAN+rVV10 relaxation of the stack in our DFT code, 16 runs (178 atoms): 46 to 135 s each on 16 vCPUs (AMD EPYC, Intel Xeon)."]}